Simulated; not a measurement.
{"property": "adsorption energy", "adsorbate": "O", "adsorbate_name": "oxygen atom", "adsorbate_formula": "O", "surface": "bare NiSi(010), in the setting Pnma, whose b is the shortest axis", "series": ["Adsorption of single atoms on bare NiSi(010), in the setting Pnma, whose b is the shortest axis, changing the element", "Adsorption of OHx on bare NiSi(010), in the setting Pnma, whose b is the shortest axis, changing the number of H", "Adsorption of O on bare silicides and aluminides, changing the compound"], "definition": "The energy of the slab with one adsorbate, less those of the relaxed clean slab and the free adsorbate, so that a negative one means binding. It has no zero-point, thermal or spin–orbit term.", "method": "Plane-wave PAW DFT, with a dipole correction and Gaussian smearing of 0.2 eV, extrapolated to none. r²SCAN+rVV10 relaxed the slabs at a cutoff of 570 eV with a shifted 2×2 mesh, and their energies are single points with a shifted 3×3 mesh. rev-vdW-DF2, vdW-DF2 and RPBE each relaxed the lowest structure and its references again, with no search of its own (so a looser form may be lower in it) and with the slab scaled to its own lattice, at 510 eV (570 for vdW-DF2). The free adsorbate is in a box, at Γ with 0.01 eV of smearing. The DFT code's cutoffs are the middle of a smooth edge, and its single points have its search for lower electronic states. The slab's runs have no spin, and that with the adsorbate was tested for a magnetic state.", "slab": "The slab was cut from the bulk crystal, with 5 atomic layers. The lowest 2 are held at the bulk's places. Its cell has 40 Ni and 40 Si, and one adsorbate on one side, which is 0.89 per nm².", "search": "The learned potential PET-MAD with D3 and another learned potential proposed poses from 128 starts and 8 further moves. DFT took a few steps in 10 trials, and went on to relax 3. The search didn't look for reactions with the surface or for sites beneath it, which may lie lower. Starts were put in contact, so a barrier may lie between the gas and a structure here.", "known_errors": "This sort of face wasn't checked against measurements. On others r²SCAN+rVV10 mostly bound small adsorbates too strongly, with mean errors of 23% for atoms, radicals and CO on bare metals, 31% for other molecules there and 41% on bare conducting compounds. Against the RPA on its own structures, on Cu, Ru, Mo and TiN, r²SCAN+rVV10 bound molecules more strongly by 0.42 eV on average (44%, in 38 cases), and atoms and radicals by 0.45 eV (12%, in 17). rev-vdW-DF2 did so by 21% and 13%. In 70 random cases, two searches that were at least as thorough as this one differed by over 0.05 eV in five (by up to 1.2 eV, or about 50%), and in a sixth only one of them found a minimum with the molecule whole. So a lower structure is missed in a few per cent or more. In 25 cases, 1.3 to 2 times the area moved the energy by 0.02 eV on average (1%), and 0.19 at most. On ten metallic faces two more held layers moved CO's and O's energies by 0.06 eV on average (2%), and by 0.13 at most.", "notes": ["This five-layer slab takes a (1×2) distortion of up to 0.5 Å, which is calculated and not a measured one, and an adsorbate can change it.", "The energies here count from a higher, metastable form."], "doubts": ["Some of these results are doubtful; see the notes after them."], "adsorption_energy_eV": {"r²SCAN+rVV10": -6.55, "rev-vdW-DF2": -6.74, "vdW-DF2": -6.37, "RPBE": -5.95}, "the_same_from_half_of_O2_eV": {"r²SCAN+rVV10": -3.72, "rev-vdW-DF2": -3.65, "vdW-DF2": -3.67, "RPBE": -3.05}, "in_r²SCAN+rVV10": {"geometry": {"about": "A bond here is a distance within 0.4 Å of the sum of two covalent radii, or 0.3 Å with H.", "binding": "It is bonded to 2 Si of the surface. Within the slab 2 Ni–Si bonds opened.", "bonds_to_the_surface": {"adsorbate O to surface Si": {"ang": [1.7, 1.71], "bond_index_ICOBI": [0.71, 0.72]}}, "height_of_its_lowest_O_over_the_outermost_Ni_and_Si_ang": 1.09, "largest_move_in_the_slab_but_for_H_ang": {"Si": 0.54}, "shortest_distance_to_its_periodic_images_ang": 10.18}, "parts_of_the_energy_eV": {"straining_the_slab": 0.36, "joining_the_two_in_those_shapes": -6.91}, "rVV10's_term_within_the_whole_eV": -0.09, "bader_charges_e": {"net_on_the_adsorbate's_atoms": -1.63, "at_its_closest_bonds_before_and_after": {"surface Si": [0.27, 1.08]}}, "work_function_clean_and_covered_eV": [4.81, 5.02], "moments_muB": {"free_adsorbate": 2.0, "clean_slab": 0.0, "slab_with_the_adsorbate": 0.0, "of_which_on_the_adsorbate_by_hirshfeld": 0.0}, "vibrations": {"about": "Harmonic and unscaled. The slab is fixed but for atoms bonded to the adsorbate (unless 6.5 or more times as heavy as their partner), so some modes are partly the slab's. The zero-point change is with all of it fixed. The adsorbed list has only modes with over 12% of their kinetic energy on the adsorbate. Modes against the surface are rough, and those under 100 cm⁻¹ aren't listed.", "adsorbed_per_cm": [695], "change_of_zero_point_energy_on_adsorption_eV": 0.08}, "other_relaxed_structures": [{"binding": "It is bonded to 2 Ni and 1 Si of the surface, in a hollow with no atom of the next layer beneath it. Within the slab 3 Ni–Si bonds opened.", "closest_bonds": ["adsorbate O to surface Si, 1.65 Å", "adsorbate O to surface Ni, 1.96 Å"], "energy_from_the_same_zero_eV": -5.95}], "structure": {"about": "In Å, from the slab's nearest atom, with z along the outward normal.", "cell_ang": [[10.179, 0.0, 0.0], [0.0, 11.095, 0.0], [0.0, 0.0, 24.0]], "adsorbate": ["O 0.97 0.98 0.99"], "nearest_atoms_of_the_slab": ["Si 0.00 0.00 0.00", "Si 2.02 1.90 0.01", "Ni 0.75 1.33 -1.86", "Ni 0.56 3.64 -0.12", "Si 1.64 -0.85 -1.69", "Ni 0.66 -2.19 -0.20", "Ni 3.27 0.70 -1.58", "Ni 3.19 -1.49 -0.17", "Ni -1.73 0.70 -1.56", "Si -0.89 2.87 -1.67", "Ni -1.80 -1.45 -0.13", "Ni 3.09 4.02 -0.14", "Si 2.40 -3.61 -0.07", "Ni 5.81 -2.17 -0.15", "Si 4.82 5.51 -0.06"]}}, "as_the_other_functionals_relaxed_it": {"rev-vdW-DF2": {"lattice_longer_by_percent": 0.9, "binding": "It is bonded to 2 Si of the surface.", "bond_from_its_O_to_Si_ang": 1.72, "clean_slab's_largest_move_from_r²SCAN+rVV10's_scaled_one_ang": 0.5}, "vdW-DF2": {"lattice_longer_by_percent": 4.0, "binding": "It is bonded to 2 Si of the surface.", "bond_from_its_O_to_Si_ang": 1.72, "clean_slab's_largest_move_from_r²SCAN+rVV10's_scaled_one_ang": 0.5}, "RPBE": {"lattice_longer_by_percent": 1.8, "binding": "It is bonded to 2 Si of the surface. Within the slab 3 Ni–Si bonds opened.", "bond_from_its_O_to_Si_ang": 1.73}}, "orbital_levels_from_the_vacuum_eV": {"about": "An empty level within 1.2 eV of the vacuum is left out.", "r²SCAN+rVV10": {"free_adsorbate": {"highest_filled": -7.89, "lowest_empty": -5.43}}}, "notes_on_the_results": {"doubts": ["In rev-vdW-DF2 an atom of the slab far from the adsorbate moved by 0.3 Å, so that value may depend on the size of the cell, and compare two forms of the slab.", "In vdW-DF2 an atom of the slab far from the adsorbate moved by 0.3 Å, so that value may depend on the size of the cell, and compare two forms of the slab."]}, "runs_below": "They are those on the slab with its adsorbate, and any that ran out of memory. The references' had like inputs, and are left out with their warnings. The first steps were stopped after six on purpose, which the DFT code can call a failure.", "run_times": ["relaxations with a learned potential, and not DFT (81 atoms): 9 s on one shared H100.", "search for poses with the learned potential PET-MAD-S 1.6.0 and D3 (81 atoms): 491 s on 16 vCPUs (AMD EPYC).", "r²SCAN+rVV10 first steps from several poses in the DFT code, 3 runs (81 atoms): 250 to 722 s each on 8 vCPUs (AMD EPYC).", "r²SCAN+rVV10 relaxation (81 atoms): 143 s on 8 vCPUs (AMD EPYC).", "r²SCAN+rVV10 forces at displaced structures, for vibrations, in the DFT code (81 atoms): 2,125 s on 8 vCPUs (Intel Xeon).", "r²SCAN+rVV10 single point (81 atoms): 775 s on 16 vCPUs (AMD EPYC).", "r²SCAN+rVV10 single point (81 atoms): 329 s on 8 vCPUs (AMD EPYC).", "rev-vdW-DF2 relaxation (81 atoms): 125 s on 8 vCPUs (AMD EPYC).", "rev-vdW-DF2 single point (81 atoms): 109 s on 8 vCPUs (AMD EPYC).", "vdW-DF2 relaxation (81 atoms): 128 s on 8 vCPUs (AMD EPYC).", "vdW-DF2 single point (81 atoms): 116 s on 8 vCPUs (AMD EPYC).", "RPBE relaxation (81 atoms): 91 s on 8 vCPUs (AMD EPYC).", "RPBE single point (81 atoms): 128 s on 8 vCPUs (AMD EPYC)."]}